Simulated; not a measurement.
{"material": "amorphous Si₆₂Sr₃₈ oxynitride with 37% N", "family": "silicate glasses and oxynitrides", "design": {"base": "Si", "second": "Sr", "second_percent": 38, "third": null, "third_percent": 0, "fourth": null, "fourth_percent": 0, "nitrogen": 37}, "nominal_atomic_percent": {"N": 21.37, "O": 36.39, "Si": 26.19, "Sr": 16.05}, "method": "One cell of this glass, which learned potentials quenched from the melt and DFT then relaxed. One cell's values scatter about the glass's. Springs kept the hot anions from pairing. So fast a quench leaves more disorder than a real glass has, and the composition may really crystallise or unmix. VASP then calculated the cells in r²SCAN+rVV10 at one k-point, without spin. A cell counts as relaxed if no force is over 0.15 eV/Å. A learned potential proposes how the ions follow a strain or a field, and directions in which it slides are pinned. That can leave one cell's modulus a fifth too high. The moduli are Voigt's averages, an upper bound. Neighbours are counted within 1.32 times the cation's usual distance to its three nearest anions, and their means are over the cations. The mean bond length averages each kind of bond's median. The formation energy is from the elements' crystals and molecules, whose runs had their own cutoff and k-meshes, with no correction. The electrons' responses are plain r²SCAN's. The spectrum is of independent electrons on a finer mesh, with the empty bands raised by HSE06's shift. Tauc's line is fitted where α is 30,000 to 200,000 per cm, and no gap is given where it ends well below the cells' lowest transitions. The index is at 633 nm, from ε∞ in a finite field, with that spectrum's dispersion.", "check_against_measurements": {"summary": "Against measurements on dense films and bulk glasses of oxides and oxynitrides, this method's mean error, and its root-mean-square error in a change, were: density 1% low and 5% (45 cases); Young's modulus 18% low and 21% (29 cases); index 1% high and 3% (34 cases); dielectric constant κ 3% low and 37% (76 cases); Tauc gap 13% low and 23% (31 cases, and 1 with no value). Over amorphous materials of all sorts, they were 1% high and 2% for 50 bond lengths, and 1% high and 13% for 53 coordination numbers. No formation energy or thermal conductivity was compared.", "properties": {"density": {"bar": "met", "least_change_taken_as_resolved": "12%"}, "Young's modulus": {"bar": "missed, with an error in a change of 21% (23% among films), against a bar of 11% and 64% for predicting no change", "least_change_taken_as_resolved": "26%"}, "refractive index": {"bar": "missed, with an error in a change of 4.1% among films, against a bar of 3.5% and 19% for predicting no change", "least_change_taken_as_resolved": "7%"}, "dielectric constant κ": {"bar": "missed, with an error in a change of 37% (45% among films), against a bar of 15% and 90% for predicting no change", "least_change_taken_as_resolved": "57%"}, "Tauc gap": {"bar": "missed, with an error in a change of 23%, against a bar of 9% and 39% for predicting no change", "least_change_taken_as_resolved": "26%"}, "mean bond length": {"bar": "missed, with an error in a change of 2.7% among films, against a bar of 2% and 22% for predicting no change", "least_change_taken_as_resolved": "4%"}, "mean coordination number": {"bar": "missed, with an error in a change of 13% (15% among films), against a bar of 10% and 69% for predicting no change", "least_change_taken_as_resolved": "17%"}}}, "atoms_in_the_cell": {"N": 22, "O": 37, "Si": 27, "Sr": 16}, "density_g_per_cm3": 3.59, "youngs_modulus_gpa": 85.091, "mean_coordination": 5.093, "mean_bond_length_angstrom": 2.182, "formation_energy_ev_per_atom": -2.415, "static_dielectric_constant": 11.96, "refractive_index": 1.788, "tauc_gap_ev": 4.916, "bulk_modulus_gpa": 71.369, "shear_modulus_gpa": 32.695, "electronic_dielectric_constant": 3.119, "hse06_gap_between_levels_at_gamma_ev": 4.123, "failures": [], "structure_from_the_learned_potential": {"cubic_cell_side_angstrom": 11.275, "positions_angstrom": {"N": [[7.511, 9.217, 11.224], [9.952, 8.012, 1.088], [1.953, 10.708, 9.209], [5.192, 5.091, 3.484], [8.786, 4.536, 9.871], [5.056, 5.001, 0.647], [6.411, 0.316, 0.836], [9.384, 1.334, 3.283], [1.38, 6.313, 0.071], [5.818, 3.272, 9.933], [2.98, 3.866, 2.353], [11.217, 1.786, 1.136], [8.102, 10.062, 2.631], [0.408, 8.274, 9.397], [0.362, 10.29, 0.156], [8.933, 7.48, 9.592], [1.703, 6.082, 8.609], [7.558, 3.562, 7.457], [0.503, 10.471, 6.373], [9.825, 8.422, 7.072], [10.818, 10.472, 2.404], [6.302, 6.157, 9.512]], "O": [[2.319, 3.84, 7.356], [4.915, 11.136, 5.393], [9.561, 4.834, 5.953], [2.356, 8.179, 6.257], [9.431, 3.754, 1.927], [3.011, 2.272, 5.388], [8.342, 7.574, 4.107], [3.944, 5.007, 9.279], [9.446, 10.233, 4.901], [1.815, 3.512, 9.871], [7.774, 3.277, 4.595], [10.208, 10.104, 9.215], [6.62, 9.364, 4.739], [7.186, 10.458, 6.995], [1.031, 5.691, 2.693], [0.332, 3.226, 3.431], [6.338, 7.855, 2.575], [5.489, 1.484, 7.89], [4.386, 9.645, 8.437], [3.978, 1.047, 1.665], [10.262, 2.789, 8.348], [7.17, 0.77, 4.749], [1.193, 8.273, 2.014], [4.355, 9.775, 1.902], [4.228, 10.623, 10.785], [0.167, 8.432, 4.897], [2.979, 8.211, 10.105], [2.431, 10.094, 4.442], [9.045, 0.21, 0.509], [7.909, 1.89, 9.179], [5.075, 6.992, 5.663], [4.482, 4.459, 6.007], [1.926, 4.613, 4.921], [6.969, 5.407, 5.538], [9.41, 1.764, 5.886], [3.366, 6.663, 2.085], [7.927, 6.482, 0.337]], "Si": [[8.049, 4.24, 5.964], [8.446, 1.781, 4.644], [11.154, 9.098, 1.331], [8.66, 7.979, 0.017], [9.459, 10.83, 3.352], [10.513, 9.453, 5.904], [1.581, 7.153, 9.918], [5.365, 5.523, 5.077], [1.539, 9.377, 5.547], [4.179, 5.099, 2.113], [7.396, 8.704, 3.419], [10.075, 8.442, 8.754], [1.652, 4.246, 3.267], [3.023, 3.778, 5.891], [4.827, 11.06, 1.054], [7.939, 6.012, 9.953], [3.294, 9.822, 9.633], [0.56, 9.966, 9.742], [2.411, 4.591, 8.873], [10.397, 2.54, 2.423], [5.366, 4.882, 10.192], [6.421, 2.618, 8.506], [8.805, 3.359, 8.68], [7.712, 10.518, 0.99], [1.787, 6.747, 1.587], [10.654, 0.234, 0.926], [6.457, 10.794, 5.594]], "Sr": [[0.07, 2.928, 6.175], [6.338, 10.81, 9.316], [4.906, 1.995, 3.835], [0.438, 6.557, 6.629], [7.666, 2.509, 0.315], [2.08, 11.0, 2.357], [4.259, 8.567, 4.006], [10.383, 6.937, 3.316], [7.406, 5.532, 2.558], [4.028, 7.221, 7.84], [3.526, 2.723, 0.024], [9.351, 0.409, 7.712], [7.488, 7.71, 6.5], [3.29, 0.377, 7.059], [5.308, 7.773, 0.412], [11.1, 4.233, 10.981]]}}, "structure_relaxed_by_dft": {"cubic_cell_side_angstrom": 11.228, "positions_angstrom": {"N": [[7.476, 9.193, 11.187], [9.901, 7.958, 1.132], [1.932, 10.681, 9.173], [5.177, 5.05, 3.477], [8.764, 4.523, 9.824], [5.086, 4.955, 0.654], [6.382, 0.36, 0.814], [9.342, 1.355, 3.264], [1.383, 6.271, 0.092], [5.807, 3.255, 9.858], [2.973, 3.842, 2.329], [11.179, 1.801, 1.142], [8.047, 10.053, 2.628], [0.399, 8.242, 9.374], [0.36, 10.243, 0.18], [8.896, 7.46, 9.561], [1.667, 6.032, 8.596], [7.556, 3.581, 7.396], [0.515, 10.395, 6.321], [9.764, 8.387, 7.046], [10.765, 10.439, 2.42], [6.276, 6.138, 9.442]], "O": [[2.335, 3.805, 7.345], [4.862, 11.135, 5.345], [9.564, 4.834, 5.852], [2.324, 8.076, 6.227], [9.431, 3.815, 1.955], [2.949, 2.233, 5.354], [8.324, 7.596, 4.128], [3.912, 4.99, 9.284], [9.391, 10.23, 4.909], [1.8, 3.452, 9.845], [7.713, 3.293, 4.532], [10.161, 10.081, 9.178], [6.533, 9.331, 4.706], [7.125, 10.403, 6.956], [1.066, 5.681, 2.725], [0.353, 3.213, 3.45], [6.327, 7.805, 2.553], [5.476, 1.497, 7.781], [4.361, 9.601, 8.392], [3.963, 1.051, 1.692], [10.259, 2.791, 8.291], [7.138, 0.78, 4.733], [1.205, 8.239, 2.03], [4.35, 9.726, 1.883], [4.216, 10.599, 10.732], [0.136, 8.353, 4.854], [2.959, 8.183, 10.077], [2.44, 9.994, 4.414], [9.009, 0.238, 0.509], [7.889, 1.892, 9.104], [5.024, 6.932, 5.658], [4.527, 4.355, 5.99], [1.966, 4.601, 4.917], [6.972, 5.425, 5.495], [9.355, 1.825, 5.861], [3.385, 6.634, 2.067], [7.868, 6.46, 0.33]], "Si": [[8.045, 4.246, 5.903], [8.401, 1.804, 4.609], [11.105, 9.057, 1.37], [8.623, 7.954, 0.038], [9.403, 10.806, 3.354], [10.457, 9.392, 5.864], [1.562, 7.118, 9.894], [5.36, 5.474, 5.068], [1.52, 9.275, 5.499], [4.181, 5.06, 2.104], [7.36, 8.686, 3.407], [10.03, 8.418, 8.724], [1.673, 4.229, 3.274], [3.038, 3.734, 5.884], [4.81, 11.028, 1.051], [7.912, 5.997, 9.9], [3.273, 9.794, 9.595], [0.551, 9.934, 9.721], [2.391, 4.55, 8.859], [10.364, 2.556, 2.425], [5.359, 4.857, 10.139], [6.405, 2.628, 8.413], [8.795, 3.352, 8.622], [7.675, 10.507, 0.984], [1.794, 6.723, 1.603], [10.614, 0.243, 0.937], [6.395, 10.761, 5.556]], "Sr": [[0.128, 2.866, 6.131], [6.306, 10.792, 9.263], [4.891, 1.981, 3.858], [0.389, 6.475, 6.615], [7.64, 2.536, 0.285], [2.062, 11.019, 2.404], [4.219, 8.448, 3.943], [10.283, 6.749, 3.338], [7.361, 5.509, 2.534], [3.991, 7.18, 7.819], [3.521, 2.703, 0.033], [9.293, 0.382, 7.625], [7.412, 7.732, 6.506], [3.211, 0.316, 6.983], [5.288, 7.746, 0.395], [11.062, 4.217, 10.937]]}}, "run_times": ["melt and quench on the learned potential PET-MAD-S 1.6 (with VASP's single points, to correct its pressure), 6 runs (102 to 104 atoms): 3,918 to 5,183 s each on 4 vCPUs (Intel Xeon).", "r²SCAN+rVV10 relaxation in VASP, 6 runs (102 to 104 atoms): 236 to 2,550 s each on 16 vCPUs (AMD EPYC, Intel Xeon).", "r²SCAN response to a field in VASP, 4 runs (102 to 104 atoms): 689 to 954 s each on 16 vCPUs (Intel Xeon).", "r²SCAN+rVV10 force constants in VASP, 4 runs (102 to 104 atoms): 433 to 852 s each on 16 vCPUs (AMD EPYC, Intel Xeon).", "r²SCAN+rVV10 elastic constants in VASP, 6 runs (102 to 104 atoms): 673 to 1,516 s each on 16 vCPUs (AMD EPYC, Intel Xeon).", "HSE06 levels in VASP, 4 runs (102 to 104 atoms): 178 to 289 s each on 16 vCPUs (AMD EPYC, Intel Xeon).", "r²SCAN optical spectrum in VASP, 4 runs (102 to 104 atoms): 451 to 1,114 s each on 16 vCPUs (AMD EPYC, Intel Xeon)."]}